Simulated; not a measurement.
{"formula": "SrZrO3", "space_group": "Pnma", "property": "doping limits", "method": {"name": "r²SCAN supercells of the charged native defects, at one k-point, corrected for their size, and set against HSE06's band edges, with the energies of some that come near setting a limit from a larger supercell of 200 atoms", "program": "VASP 6.6.1, with our DFT code for the band edges and the permittivity, and pydefect 0.10.1 for the correction", "known_error": "Where two crystals' limits differed by 0.75 eV or more, the one with the lower value had reached the higher measured carrier density in 26 of 26 p-type pairs, mostly against three oxides, and 36 of 47 n-type ones, and in wide gaps the limits can be too hopeful by 0.7 eV or more."}, "notes": ["The limits are from vacancies of Sr, Zr and O; interstitial Sr, Zr and O; the antisites O on Sr, O on Zr, Sr on O, Zr on O, Zr on Sr and Sr on Zr. Net charges are in brackets, with any spin. With its electrons paired, each is taken at its usual charges, or, if it has none, at growing charges of both signs, up to one that is too great for it, and beyond 4 only as far as its ions' full charges lead. Unpaired electrons are tried where one of those states has a level for them. A listed state needn't be the defect's stable one anywhere in the gap, and at a high charge may include carriers that the host traps beside it. The supercell has 80 atoms, and its images lie 11.6 Å apart. There, at one mean-value k-point, away from Γ, VASP relaxed 95 defect structures with PBEsol, and then, with r²SCAN, each defect's best at each charge that it held. A relaxation stops, often at its first step in the second functional, once it is predicted to gain under 4 meV more in the first or 8 meV in the second, and that gain is counted. One that runs out of steps may have up to 50 meV left. The size correction (after Kumagai and Oba) uses a static permittivity of 33 to 38 by axis.", "A limit is the Fermi level at which the first of these native defects costs nothing, and says nothing of whether a dopant dissolves or is shallow.", "Aligned by the mean electrostatic potential, HSE06's valence-band top lies 0.74 eV below r²SCAN's, and its conduction-band bottom 0.29 eV above r²SCAN's, whose gap is 4.28 eV with the supercell's settings. HSE06 can make a gap this wide too narrow, and both limits too hopeful. In our tests the limits were up to 0.7 eV too hopeful in main-group oxides and nitrides, and the gaps fell shortest in salts, while those of titanates and a tantalate were about right. The chemical potentials are bounded by the crystal's competing phases, calculated in our DFT code with r²SCAN at 0 K, and by O₂ at 1000 K and 1 bar, with free energies from CODATA and the NIST-JANAF tables. Any lower form of its own formula is ignored.", "The remaining notes are on the crystal's structure and ground state.", "The gap in r²SCAN is typically 20 to 30% too narrow, by our tests."], "values": {"host_band_gap_eV": 5.31, "p_type_limit_above_valence_band_eV": null, "n_type_limit_below_conduction_band_eV": -0.36, "growth_for_these_limits": "the best for each doping"}, "structure": {"cell": {"a": 5.839, "b": 8.209, "c": 5.794}, "sites": [["Sr", "4c", 0.0303, 0.25, 0.4933], ["Zr", "4a", 0, 0, 0], ["O", "4c", 0.4814, 0.25, 0.5744], ["O", "8d", 0.2147, 0.5393, 0.7145]], "relaxed_in": "r²SCAN", "starting_structure": "a measured one from the Crystallography Open Database"}, "ground_state": {"method": "r²SCAN", "program": "our DFT code", "energy_above_hull_meV_per_atom": 0, "magnetic_order": "none"}, "notes_on_the_results": {"notes": ["With r²SCAN, VASP also relaxed the defects that come within 0.2 eV of setting the n-type limit in a larger supercell, of 200 atoms whose images lie 15.4 Å apart, and corrected them likewise. That changed their energies by −0.04 eV for the Sr vacancy (2−), 0.00 eV for Sr on Zr (2−) and −0.11 eV for the Zr vacancy (4−). The results include those changes, while the structures and the other defects' energies are the first cell's. The first cell alone gave an n-type limit of −0.37 eV. In our tests, doubling the cell once more moved such defects' pinning levels by 0.03 eV on average, either way, and by 0.16 at most.", "p-type limit: not settled, since the whole cell rearranged around one form of Zr on O (6+), which might pin first. The structures that did settle put it at 1.01 eV or more, counted from the valence-band top into the gap. With the Fermi level at that value, the O vacancy (2+) costs nothing. This is with chemical potentials, counted from the elements at 0 K, of −4.85 eV for Sr, −9.81 eV for Zr and −1.10 eV for O, in equilibrium with O₂ gas at 1000 K and 1 bar and solid SrO from the Materials Project.", "In that growth, with the Fermi level at the valence-band top, the formation energies, in the order in which the donors would pin it, are −2.03 eV for the O vacancy (2+), −1.32 eV for Zr on Sr (2+), −1.65 eV for interstitial Zr (4+), −2.20 eV for Zr on O (6+), −0.75 eV for Sr on O (4+), 0.37 eV for Zr on O (5+, spin 1/2), 1.21 eV for interstitial Sr (2+), 2.61 eV for interstitial Zr (3+, spin 1/2), 3.57 eV for Zr on O (4+), 2.76 eV for Sr on O (3+, spin 1/2), 1.48 eV for the O vacancy (+, spin 1/2), 7.58 eV for Zr on O (3+, spin 1/2), 5.71 eV for O on Zr (2+, spin 2), 6.91 eV for Sr on O (2+), 11.73 eV for Zr on O (2+, spin 1), 6.28 eV for O on Sr (+, spin 1/2), 6.85 eV for O on Zr (+, spin 3/2) and 16.44 eV for Zr on O (+, spin 1/2). Around the O vacancy (2+), its 2 nearest Zr (at first 2.10 Å away) move about 0.2 Å outwards, and its nearest Sr (at first 2.52 Å away) moves about 0.15 Å outwards.", "n-type limit: −0.36 eV, counted from the conduction-band bottom into the gap, and so inside the band. Only with the Fermi level there would the Sr vacancy (2−) and Sr on Zr (2−) cost nothing. In a gap this wide, the error in that edge leaves it open whether n-type doping is hindered. This is in the growth that favours n-type doping most, with chemical potentials, counted from the elements at 0 K, of −0.14 eV for Sr, −0.05 eV for Zr and −5.92 eV for O, in equilibrium with solid Zr₃O from the Materials Project.", "In that growth, with the Fermi level at the conduction-band bottom, the formation energies, in the order in which the acceptors would pin it, are 0.73 eV for the Sr vacancy (2−), 0.73 eV for Sr on Zr (2−), 1.72 eV for the Zr vacancy (4−), 3.91 eV for O on Zr (6−), 2.78 eV for O on Sr (4−), 1.60 eV for interstitial O (2−), 6.38 eV for O on Zr (5−, spin 1/2), 5.24 eV for O on Sr (3−, spin 1/2), 7.33 eV for Zr on O (4−), 5.89 eV for the Zr vacancy (3−, spin 1/2), 8.53 eV for O on Zr (4−), 7.09 eV for Zr on O (3−, spin 1/2), 6.81 eV for Zr on O (2−), 7.41 eV for O on Sr (2−), 11.96 eV for O on Zr (3−, spin 1/2), 4.35 eV for interstitial O (−, spin 1/2), 5.78 eV for Sr on Zr (−, spin 1/2), 7.04 eV for Zr on O (−, spin 3/2), 15.30 eV for O on Zr (2−), 12.41 eV for O on Sr (−, spin 1/2) and 18.67 eV for O on Zr (−, spin 1/2). Where a defect costs more at a greater charge, by these energies it never takes that charge with the Fermi level in the gap. Around the Sr vacancy (2−), its 8 nearest O (at first 2.52 to 2.91 Å away) move about 0.2 Å outwards.", "Interstitial Sr (3+), O on Sr (2+), O on Zr (4+) and O on Zr (3+) are left out, since each doesn't hold that charge here, and takes electrons from the valence band or from distant atoms. Sr on O (2−) and Sr on O (−) are left out, since each doesn't hold that charge here, and gives electrons to the conduction band or to distant atoms. Whether a defect holds a charge was tested only in PBEsol or r²SCAN, so a state that is left out might be held with the Fermi level between r²SCAN's band edge and HSE06's. The n-type limit lies beyond r²SCAN's own band edge, so such a state could pin the Fermi level sooner. A hole or an electron in a wide orbital that is made of a band's own states is taken to move with that band's edge from r²SCAN to HSE06. The formation energies above include that change, which is 0.74 eV for O on Sr (+, spin 1/2), 0.74 eV for O on Sr (−, spin 1/2) and 0.74 eV for Sr on Zr (−, spin 1/2)."]}, "run_times": {"this_property": ["Our DFT code, r²SCAN single point (20 atoms, 36 k-points): 6 s on 4 vCPUs (Intel Xeon 6975P-C).", "Our DFT code, HSE06 single point with band energies (20 atoms, 24 k-points, bands at 7 k-points): 3.4 min on 16 vCPUs (Intel Xeon).", "Our DFT code, r²SCAN single point with band energies (20 atoms, 64 k-points, bands at 4 k-points): 8 s on 4 vCPUs (AMD EPYC 9R45).", "Our DFT code, r²SCAN DFPT Γ-point phonons, permittivity and Born charges with their ground state (20 atoms, 36 k-points, further k-points of its own for the field's response): 36 s on 16 vCPUs (Intel Xeon).", "pydefect, finite-size charge corrections, 142 runs: 2 to 5 s each on 4 vCPUs, summing to 6.5 min.", "Its runs, timed or not, include those on the perfect crystal, and any on an element, but not those behind its hull of competing phases."]}}